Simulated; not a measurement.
{"formula": "RbKVSe2S", "space_group": "C2/m", "property": "spin–orbit splittings at the band edges", "method": {"name": "r²SCAN with spin–orbit coupling", "program": "dft", "known_error": "In our tests on 11 semiconductors with no atom heavier than tellurium, r²SCAN's split-off energies were typically 5% under the measured ones (in Carrier and Wei, arXiv:cond-mat/0403409), while its gaps are usually too narrow, and its spin splittings have had only one test against measurement (Sakano et al., arXiv:1205.3005)."}, "notes": ["The bands, and so the gap, were made self-consistent with spin–orbit coupling, with no atom moved.", "The crystal has an inversion, which with time reversal keeps every level twofold, so no band's spins are split.", "Coordinates of k are in the reciprocal axes of the conventional cell."], "caution": "The crystal's structure or ground state is in some doubt; see the notes after the results.", "structure": {"cell": {"a": 13.487, "b": 6.935, "c": 9.78, "beta": 127.4}, "sites": [["Rb", "4i", 0.212, 0, 0.8233], ["K", "4i", 0.4159, 0, 0.6483], ["V", "4i", 0.1068, 0, 0.1656], ["Se", "4i", 0.1078, 0, 0.3986], ["Se", "4i", 0.3031, 0, 0.2393], ["S", "4g", 0, 0.2536, 0]], "relaxed_in": "r²SCAN+rVV10", "starting_structure": "a calculated one from the Open Quantum Materials Database"}, "values": {"r²SCAN_gap_without_the_coupling_eV": 0.82, "r²SCAN_gap_with_the_coupling_eV": 0.82, "valence_top_at": "zone-boundary point k = (0.5, 0.5, −0.5)", "conduction_bottom_at": "Γ", "valence_spin_splitting_meV": 0, "valence_spin_splitting_coefficient_α_eV_Å": 0, "conduction_spin_splitting_meV": 0, "conduction_spin_splitting_coefficient_α_eV_Å": 0}, "ground_state": {"method": "r²SCAN+rVV10", "program": "dft", "energy_above_hull_meV_per_atom": 2, "magnetic_order": "none"}, "notes_on_the_results": {"notes": ["Without the coupling, neither edge is a threefold level that lies clear of the other bands, so no split-off energy is given.", "The remaining notes are on the crystal's structure and ground state.", "The crystal's relaxation began in space group P-1 with 12 atoms in the primitive cell, and ended within 0.03 Å of the higher symmetry of space group C2/m.", "At its size, the gap in r²SCAN+rVV10 is typically 20 to 40% too narrow, by our tests, and can be under half the real one."]}, "run_times": {"this_property": ["r²SCAN single point (12 atoms, 36 k-points): 10 s on 4 vCPUs (Intel Xeon).", "r²SCAN single point (12 atoms, 120 k-points): 16 s on 16 vCPUs (Intel Xeon).", "r²SCAN single point with band energies, 3 runs (12 atoms, 80 k-points): from 12 s (bands at 15 k-points) to 29 s (bands at 202 k-points) on 16 vCPUs (Intel Xeon), summing to 64 s.", "r²SCAN+SOC single point with band energies (12 atoms, 48 k-points, with a search for the band edges over many further k-points): 25 s on 16 vCPUs (Intel Xeon).", "Together these used 29 vCPU-minutes."]}}